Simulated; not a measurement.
{"property": "binding of a point defect to a dislocation", "host": "GaAs", "host_structure": "zinc-blende", "dislocation": "90° Shockley partial", "burgers_vector": "1/6⟨112⟩, 2.31 Å long", "line": "⟨110⟩", "glide_plane": "{111}", "core": "Ga core", "form": "glide set, with the double-period reconstruction", "defect": "O in place of As", "series": ["Substitutes for As, and its vacancy, at the 90° Shockley partial (Ga core; double period) in GaAs, by defect", "O in place of As at the dislocations of GaAs, by dislocation"], "definition": "The defect's energy in the perfect crystal less that at its best place found at the core, each over the same cell without it, so that a positive value means attraction. The defect is defined by the atoms added and removed, and may take any shape. The main value has the Fermi level at the middle of each method's own gap, and on each side the charge that HSE06 makes stable there, among those found. The cores' own bands keep their filling.", "cell": "A periodic cell of 576 atoms, 16.0 Å long along the line, has two straight dislocations of opposite sign, joined by a ribbon of intrinsic stacking fault. Each lies 20 Å from the nearest other, and the cell was strained to cancel its mean stress, except along the line. The two cores are chemically unlike, and can carry opposite charges, which shifts each one's electrostatic potential. One dislocation takes the defect.", "method": "Plane-wave PAW DFT in our DFT code, at 0 K, with no vibrations or spin–orbit coupling. Every run has a cutoff of 330 eV (the middle of its fade, and below the program's default for many elements), with our DFT code's larger frozen core for As, and Gaussian smearing of 0.01 eV. r²SCAN relaxed the structures, at its own lattice. The values in HSE06 and a dielectric-dependent r²SCAN hybrid (8.6% exact exchange, which is 1/ε∞ in r²SCAN) are single points on those. Each supercell's energy follows our DFT code's search for lower electronic states, magnetic ones included. The reference is a perfect supercell of 576 atoms with the same length along the line. Forces are under 0.02 eV/Å, at the k-point (¼, ¼, ¼). Charged cells have Kumagai and Oba's correction, with r²SCAN's static permittivity (a mean of 13.7), and the two cells are aligned by the potential at the atoms farthest from the cores. A charge counts only where our own test finds its carriers bound to the defect, and not spread through the cell or along a core. A carrier that only a hybrid's own relaxation would trap is missed.", "search": "At the core the learned potential PET-MAD made 64 relaxations, from unlike sites and from random leaps. At each charge of the main search another learned potential relaxed 44 starts. DFT relaxed 20 structures: the lowest of those and some sites picked for their strain or bonding, and at other charges its own lowest and some with a bond opened. The perfect crystal was searched likewise, with 12 in DFT.", "known_errors": "This kind of calculation missed its small check against measurements. In Si, r²SCAN binds neutral O 44% and neutral B 90% more strongly than measured, and neutral Au 53% more weakly, though measurements average over sites. A weaker check of sites, mostly against images of nitride alloys, passed with 9 of 10: in eight cases in GaN, AlN and diamond (four from one experiment) r²SCAN puts the solute on the observed side of the core, as its size alone would, and in GaN it picks the dislocation that gathers more Al, but not the one that gathers more Mg. Binding energies in other hosts, and the charge levels, are unchecked. In 15 repeats, a cell with 1.8 times the atoms changed r²SCAN's binding by 0.025 eV (3%) on average, and by up to 0.08 eV (20%) for a charged dopant in GaAs. In 5, a longer line changed it by 0.016 eV (1%) on average. In 29 random cases, two searches from different seeds, one twice as wide and neither with exchanges of atoms, gave main values within 0.05 eV in 25. For a vacancy and an interstitial in SiC they differed by 0.6 and 0.7 eV (19 and 66%). In 6 cases the energy at some charge differed by over 0.1 eV, so the other charges and the levels are less sure. On 67 bindings in 14 semiconductors, r²SCAN in VASP differed by 0.024 eV (2%) on average, and at most by 0.18 eV (43%), for Cu in InP. That leaves out five in which VASP ended in another spin state, and those in which it gave no value. In 58 tests of r²SCAN, PBEsol and RPBE on small cells, these settings gave forces within 0.5% of those at 600 eV with the default cores.", "doubts": ["A charged defect's binding here includes the electrostatic potential of a charged line, which depends on the distance to the other core, and in a real crystal on its screening."], "charge": {"at_the_core": 1, "in_the_perfect_crystal": 1}, "binding_energy_eV": {"r²SCAN": 1.19, "HSE06": 1.23, "dielectric-dependent r²SCAN hybrid": 1.24}, "agreement": "All find attraction. They span 0.05 eV, or 4% of their mean size.", "by_charge": {"+2": {"r²SCAN at the core": "3 Ga at 1.94–2.01 Å, 1.0 μB, but not stable while the clean core is neutral, so the core itself may hold these carriers", "r²SCAN in the perfect crystal": "not calculated"}, "+1": {"r²SCAN at the core": "3 Ga at 1.95–2.00 Å, 0.0 μB", "r²SCAN in the perfect crystal": "3 Ga at 2.01–2.02 Å, 0.0 μB", "binding_eV": {"r²SCAN": 1.19, "HSE06": 1.23}}, "0": {"r²SCAN at the core": "3 Ga at 1.90–1.98 Å, 1.0 μB", "r²SCAN in the perfect crystal": "3 Ga at 2.00 Å, 1.0 μB", "binding_eV": {"r²SCAN": 0.95}}, "−1": {"r²SCAN at the core": "3 Ga at 1.91–1.98 Å, 0.0 μB", "r²SCAN in the perfect crystal": "3 Ga at 1.93–2.04 Å, 0.0 μB", "binding_eV": {"r²SCAN": 1.11, "HSE06": 1.09}}, "−3": {"r²SCAN at the core": "changes the other dislocation's bonds, probably by passing carriers to it", "r²SCAN in the perfect crystal": "leaves electrons in a band"}}, "charge_levels": {"about": "Transitions between the charges that count, in eV above the perfect crystal's valence edge, so with no shallow, hydrogen-like ones. HSE06 has only the charges that r²SCAN makes stable in or near its gap, at the core or in the crystal. The core's are given only within the window in which the clean core stays neutral, as judged by the clean array's bands and by opening a bond to trap two carriers. Here it's narrowed by a deeper trap, which separate runs found by relaxing a guest's charged form without the guest.", "r²SCAN": {"crystal's_gap": 0.96, "in_the_perfect_crystal": {"+1/−1": 0.71}, "window": [0.25, 0.82], "at_the_core": {"+1/−1": 0.75}, "binding_eV_with_the_Fermi_level_at_the_window's_ends": [1.19, 1.11]}, "HSE06": {"crystal's_gap": 1.36, "in_the_perfect_crystal": {"+1/−1": 0.96}, "window": [0.48, 1.19], "at_the_core": {"+1/−1": 1.03}, "binding_eV_with_the_Fermi_level_at_the_window's_ends": [1.23, 1.09]}}, "by_place": {"about": "r²SCAN's binding at each unlike place that it relaxed, with the charge +1 there and in the perfect crystal.", "columns": ["x from the core's middle (Å)", "y", "the clean site's volume (% over the crystal's)", "nearest atoms", "binding (eV)"], "rows": [[0.9, -0.6, 2.0, "3 Ga at 1.95–2.00 Å", 1.19], [-4.4, 0.2, -2.8, "3 Ga at 1.92–2.03 Å", 1.15], [4.3, 0.2, -2.7, "3 Ga at 1.92–2.02 Å", 1.1], [-1.1, 0.2, 2.2, "3 Ga at 1.93–2.10 Å", 0.93], [3.3, 3.4, -3.4, "3 Ga at 1.98–2.05 Å", 0.92], [-1.2, 0.3, 2.2, "3 Ga at 1.89–1.97 Å", 0.88], [-3.1, -3.8, 8.1, "3 Ga at 2.01–2.03 Å", 0.24], [11.0, 9.3, 0.2, "3 Ga at 2.01–2.02 Å", 0.0, "between the dislocations"]]}, "structures_in_r²SCAN": {"about": "Of the main states. Atoms are given in Å from the guest, with z along the line, and at the core y normal to {111}. The crystal's nearest neighbours are 2.45 Å apart. A Löwdin charge depends on its basis, and suits only a comparison of the two places.", "clean_core": {"period_ang": 8.02, "in_8.02_ang_of_line": {"rings_of_3_4_5_or_7_atoms": {"5": 4, "7": 8}, "atoms_without_their_four_usual_neighbours": {"Ga bonded to 3 As and 1 Ga": 4}}, "shortest_and_longest_bonds_ang": {"Ga–As": [2.4, 2.6], "Ga–Ga": [2.47, 2.47]}, "least_and_greatest_bond_angle_deg": [92, 136]}, "at_the_core": {"ang_from_the_core's_middle": 1.0, "side": "away from the extra half-plane (stretched)", "clean_site's_Voronoi_volume_percent_over_the_crystal's": 2.0, "clean_site's_neighbours": {"Ga": 4}, "electron's_potential_energy_at_the_clean_site_over_the_far_atoms'_eV": 0.49, "nearest_atoms": "3 Ga at 1.95–2.00 Å", "ang_off_its_site": 0.67, "host_atoms_that_moved_over_0.3_bonds": 0, "Lowdin_charge_e": -0.68, "moment_added_to_the_cell_muB": 0.0, "charge_correction_eV": 0.06, "atoms": ["O 0.00 0.00 0.00", "Ga -1.41 0.95 0.97", "Ga 1.81 0.83 -0.12", "Ga -0.55 -1.91 -0.21", "As 0.35 -2.98 1.81", "As 2.96 0.21 1.94", "As 0.32 -2.85 -2.33", "As 3.09 0.17 -2.14", "As -1.68 0.14 3.37", "As -0.91 3.35 1.62", "Ga -3.70 1.08 -0.08", "Ga -0.24 1.42 -3.64", "Ga 2.75 -2.24 1.84", "As 2.30 3.34 -0.29", "As -3.13 -2.85 -0.21", "Ga 2.77 -2.25 -2.29", "As -0.93 3.41 -2.37"]}, "in_the_perfect_crystal": {"nearest_atoms": "3 Ga at 2.01–2.02 Å", "ang_off_its_site": 0.49, "host_atoms_that_moved_over_0.3_bonds": 0, "Lowdin_charge_e": -0.67, "moment_added_to_the_cell_muB": 0.0, "charge_correction_eV": 0.06, "atoms": ["O 0.00 0.00 0.00", "Ga 0.32 -1.99 0.00", "Ga -0.67 0.81 -1.72", "Ga -0.67 0.81 1.72", "Ga 3.19 1.13 0.00", "As -3.02 0.13 1.97", "As -3.02 0.13 -1.97", "As -1.88 -3.07 0.00", "As -0.66 3.31 1.93", "As -0.66 3.31 -1.93", "As 1.56 -2.99 1.94", "As 1.56 -2.99 -1.94", "As 0.45 0.15 3.88", "As 0.45 0.15 -3.88", "Ga -4.21 0.97 0.00", "Ga -3.05 -2.31 2.01", "Ga -3.05 -2.31 -2.01"]}}, "run_times": ["r²SCAN relaxation of the host alone in the dipole's cell, with a search for lower electronic states, in our DFT code (576 atoms): 49 s on one H100.", "a search of a defect's sites and shapes, with the learned potential PET-MAD, 2 runs (576 atoms): 200 to 295 s each on 16 vCPUs (AMD EPYC, Intel Xeon).", "r²SCAN relaxation of the defect in the dipole's cell, with a search for lower electronic states, in our DFT code, 12 runs (576 atoms): 48 to 388 s each on one H100.", "r²SCAN relaxation of the defect in the dipole's cell, with a search for lower electronic states, in our DFT code, 8 runs (576 atoms): 46 to 119 s each on one H200.", "relaxations with a learned potential, and not DFT, 9 runs (576 atoms): 5 to 16 s each on one shared H100.", "r²SCAN relaxation of the host after the guest has left, in the dipole's cell, with a search for lower electronic states, in our DFT code, 2 runs (576 atoms): 56 s each on one H200.", "r²SCAN relaxation of the host after the guest has left, in the dipole's cell, with a search for lower electronic states, in our DFT code, 2 runs (576 atoms): 50 to 51 s each on one H100.", "HSE06 single point of the defect in the dipole's cell, with a search for lower electronic states, in our DFT code, 3 runs (576 atoms): 98 to 103 s each on one H200.", "HSE06 single point of the host alone in the dipole's cell, with a search for lower electronic states, in our DFT code (576 atoms): 87 s on one H200.", "r²SCAN relaxation of carriers that the clean core traps, in the dipole's cell, with a search for lower electronic states, in our DFT code, 2 runs (576 atoms): 49 to 93 s each on one H200.", "HSE06 single point of carriers that the clean core traps, in the dipole's cell, with a search for lower electronic states, in our DFT code (576 atoms): 87 s on one H200.", "dielectric-dependent r²SCAN hybrid single point of the defect in the dipole's cell, with a search for lower electronic states, in our DFT code (576 atoms): 133 s on one H100.", "dielectric-dependent r²SCAN hybrid single point of the host alone in the dipole's cell, with a search for lower electronic states, in our DFT code (576 atoms): 120 s on one H200.", "r²SCAN relaxation of the host alone in the perfect supercell, with a search for lower electronic states, in our DFT code (576 atoms): 41 s on one H100.", "r²SCAN relaxation of the defect in the perfect supercell, with a search for lower electronic states, in our DFT code, 6 runs (576 atoms): 46 to 66 s each on one H100.", "r²SCAN relaxation of the defect in the perfect supercell, with a search for lower electronic states, in our DFT code, 6 runs (576 atoms): 40 to 101 s each on one H200.", "HSE06 single point of the defect in the perfect supercell, with a search for lower electronic states, in our DFT code (576 atoms): 98 s on one H200.", "HSE06 single point of the host alone in the perfect supercell, with a search for lower electronic states, in our DFT code (576 atoms): 87 s on one H200.", "HSE06 single point of the defect in the perfect supercell, with a search for lower electronic states, in our DFT code (576 atoms): 108 s on one H100.", "dielectric-dependent r²SCAN hybrid single point of the defect in the perfect supercell, with a search for lower electronic states, in our DFT code (576 atoms): 125 s on one H100.", "dielectric-dependent r²SCAN hybrid single point of the host alone in the perfect supercell, with a search for lower electronic states, in our DFT code (576 atoms): 114 s on one H200."]}